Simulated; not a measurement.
{"formula": "DyMoC2", "space_group": "Pnma", "property": "relaxed structure and formation energy", "method": {"name": "r²SCAN", "program": "our DFT code", "known_error": "On compounds of trivalent lanthanides with 4f in the core in our tests, it missed measured volumes by 1.5% and five formation enthalpies by 0.1 eV per atom on average. Its competing phases and elements may have used any of our builds. Put on one zero, their energies agreed within 0.13 meV per atom in nine of ten, but about one magnetic run in fifty ended in another state."}, "notes": ["A learned potential took the relaxation's first steps, and DFT finished it. No distortion of lower symmetry was looked for, except any that an order of spins or orbitals brings, so the crystal may be unstable against one.", "The hull is built from a list of measured and predicted phases of these elements, in the same method. Most of those were relaxed by a learned potential and then loosely by DFT, which in a few left the potential's cell as it was.", "The states at the Fermi level are averaged over about 0.1 eV.", "A label such as C1 counts that element's sites, in the structure's order.", "Our list of phases has no other structure of this formula, so none was compared.", "Dy is calculated as trivalent, with its 4f electrons held in the core, so their moment and levels are left out. Its PAW file is pslibrary's, regenerated with an added f projector that was set by agreement with VASP.", "Holding 4f in the core leaves false steps in formation energy from one lanthanide to the next. The energy above the hull mostly cancels these steps. A frozen 4f shell overstates the lanthanides' contraction."], "values": {"formation_energy_eV_per_atom": -0.388, "energy_above_hull_meV_per_atom": 21, "band_gap_eV": 0.0, "states_at_fermi_level_per_eV_per_atom": 0.34, "unenhanced_sommerfeld_coefficient_mJ_per_K2_per_mol_of_atoms": 0.79, "density_g_per_cm3": 9.05, "volume_Å3_per_atom": 12.95, "magnetic_order_without_4f_moments": "none", "dimensions_of_bonding": 3, "is_polar": false, "nearest_neighbours_Å": {"Mo–C": 2.02, "Dy–C": 2.45}, "neighbours": {"Dy": "7 C at 2.45 to 2.61 Å, 7 Mo at 3.20 to 3.38 Å and 6 Dy (2 at 3.38, 2 at 3.55 and 2 at 3.73 Å)", "Mo": "5 C at 2.02 to 2.29 Å, 4 Mo (2 at 3.12 and 2 at 3.38 Å) and 7 Dy at 3.20 to 3.38 Å [MoC₅ trigonal bipyramid]", "C1": "2 Mo at 2.02 and 2.12 Å (180° apart) and 4 Dy (2 at 2.49 and 2 at 2.55 Å)", "C2": "3 Mo (2 at 2.09 and 1 at 2.29 Å) and 3 Dy (1 at 2.45 and 2 at 2.61 Å)"}, "lowest_mixture_of_other_formulas": [{"formula": "Dy2Mo2C3", "space_group": "C2/m", "share_of_atoms": 0.875, "formation_energy_eV_per_atom": -0.468, "structure_is_from": "the Materials Project"}, {"formula": "C", "share_of_atoms": 0.125}], "energy_above_that_mixture_meV_per_atom": 21}, "structure": {"cell": {"a": 5.696, "b": 3.385, "c": 10.751}, "sites": [["Dy", "4c", 0.0872, 0.25, 0.1378], ["Mo", "4c", 0.401, 0.25, 0.8898], ["C", "4c", 0.1577, 0.25, 0.7527], ["C", "4c", 0.222, 0.25, 0.4828]], "relaxed_in": "r²SCAN", "before_relaxation": {"source": "a calculated one from the Materials Project", "space_group": "Pnma", "cell": {"a": 5.705, "b": 3.399, "c": 10.794}, "sites": [["Dy", "4c", 0.0852, 0.25, 0.1376], ["Mo", "4c", 0.403, 0.25, 0.8907], ["C", "4c", 0.1593, 0.25, 0.753], ["C", "4c", 0.2236, 0.25, 0.4844]]}}, "notes_on_the_results": {"notes": ["Through its 7 C, Dy shares faces with 2 Dy, edges with 4 Dy and 7 Mo, and corners with 4 Dy and 3 Mo. Through its 5 C, Mo shares edges with 7 Dy and 2 Mo, and corners with 3 Dy and 4 Mo (Mo–C–Mo 108 to 180°).", "The formation energy is relative to hcp Dy (taken without spin, though weak 5d moments would lower that metal by about 20 meV per atom in r²SCAN with 4f frozen), bcc Mo and graphite.", "The relaxed crystal is itself among the listed phases, one from the Materials Project, and the Materials Project or the COD lists a sample in its space group.", "No lower state came from starting with parallel or opposed spins."]}, "run_times": {"relaxation_and_ground_state": ["The learned potential PET-OMat, first guess at the structure, which DFT may not use (16 atoms): 13 s on 4 vCPUs (AMD EPYC).", "Our DFT code, r²SCAN single point, 3 runs (16 atoms): from 11 s (162 k-points, light settings) to 13 s (60 k-points, spin-polarised) on 4 vCPUs (AMD EPYC), summing to 36 s.", "Our DFT code, r²SCAN single point, 9 runs: from 7 s (16 atoms, 162 k-points, spin-polarised, light settings) to 21 s (32 atoms, 72 k-points, spin-polarised, light settings) on 16 vCPUs (AMD EPYC), summing to 2.0 min.", "Our DFT code, r²SCAN relaxation (16 atoms, 210 k-points, 6 steps): 12 s on 16 vCPUs (AMD EPYC).", "Our DFT code, r²SCAN single point with band energies (16 atoms, 216 k-points, bands at 222 k-points): 12 s on 16 vCPUs (AMD EPYC).", "Together these used 42 vCPU-minutes."]}}